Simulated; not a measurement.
{"formula": "Rb2CuAuS2", "space_group": "C2/m", "property": "Bader charges", "method": {"name": "r²SCAN+rVV10, with Bader's analysis of the density", "program": "our DFT code", "known_error": "In our tests on over 100 crystals, our DFT code's and VASP's mean charges of an element differed by 0.01 e in the median, and by about 0.3 e at most, in perchlorates, where our DFT code's match a calculation with all the electrons."}, "notes": ["A Bader charge is not an oxidation state: in a salt it's usually smaller, and in an alloy it also counts how the atoms share the space.", "Our own script averages the atoms' charges, and gives any maximum of the density on a bond between two like atoms of a non-metal or metalloid to those atoms.", "The values leave out spin–orbit coupling.", "The remaining notes are on the crystal's structure and ground state.", "r²SCAN+rVV10 puts Cu's and Ag's filled d levels too high, so such a compound's gap is typically 0.6 to 1.1 eV too narrow, and can close."], "structure": {"cell": {"a": 14.646, "b": 4.841, "c": 5.187, "beta": 91.23}, "sites": [["Rb", "4i", 0.3496, 0, 0.2602], ["Cu", "2a", 0, 0, 0], ["Au", "2c", 0, 0, 0.5], ["S", "4i", 0.1251, 0, 0.226]], "relaxed_in": "r²SCAN+rVV10", "starting_structure": "a calculated one from the Open Quantum Materials Database"}, "values": {"mean_charges_e": {"Rb": 0.82, "Cu": 0.34, "Au": -0.14, "S": -0.92}, "mean_basin_volumes_Å3": {"Rb": 29.8, "Cu": 18.4, "Au": 29.2, "S": 36.8}}, "ground_state": {"method": "r²SCAN+rVV10", "program": "our DFT code", "energy_above_hull_meV_per_atom": 15, "magnetic_order": "none"}, "run_times": {"this_property": ["Our DFT code, r²SCAN+rVV10 single point with Bader charges (6 atoms, 216 k-points): 22 s on 4 vCPUs (AMD EPYC)."]}}